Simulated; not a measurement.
{"property": "binding of a point defect to a dislocation", "host": "C", "host_structure": "diamond-cubic", "dislocation": "30° Shockley partial", "burgers_vector": "1/6⟨112⟩, 1.45 Å long", "line": "⟨110⟩", "glide_plane": "{111}", "form": "glide set, with its core atoms paired along the line", "defect": "W in place of C", "series": ["Substitutes for C, and its vacancy, at the 30° Shockley partial in diamond, by defect", "W in place of C at the dislocations of diamond, by dislocation", "Substitutional W at the 30° Shockley partial in diamond-cubic elements, by host"], "definition": "The defect's energy in the perfect crystal less that at its best place found at the core, each over the same cell without it, so that a positive value means attraction. The defect is defined by the atoms added and removed, and may take any shape. The main value has the Fermi level at the middle of each method's own gap, and on each side the charge that HSE06 makes stable there, among those found. The cores' own bands keep their filling.", "cell": "A periodic cell of 576 atoms, 10.1 Å long along the line, has two straight dislocations of opposite sign, joined by a ribbon of intrinsic stacking fault. Each lies 11 Å from the nearest other, and the cell was strained to cancel its mean stress, except along the line. One dislocation takes the defect.", "method": "Plane-wave PAW DFT in our DFT code, at 0 K, with no vibrations or spin–orbit coupling. Every run has a cutoff of 330 eV (the middle of its fade, and below the program's default for many elements) and Gaussian smearing of 0.01 eV. r²SCAN relaxed the structures, at its own lattice. The values in HSE06 and a dielectric-dependent r²SCAN hybrid (17.3% exact exchange, which is 1/ε∞ in r²SCAN) are single points on those. Each supercell's energy follows our DFT code's search for lower electronic states, magnetic ones included. The reference is a perfect supercell of 576 atoms with the same length along the line. Forces are under 0.02 eV/Å, at the k-point (¼, ¼, ¼). Charged cells have Kumagai and Oba's correction, with r²SCAN's static permittivity (a mean of 5.8), and the two cells are aligned by the potential at the atoms farthest from the cores. A charge counts only where our own test finds its carriers bound to the defect, and not spread through the cell or along a core. A carrier that only a hybrid's own relaxation would trap is missed.", "search": "At the core the learned potential PET-MAD made 79 relaxations, from unlike sites and from random leaps. At each charge of the main search another learned potential relaxed 59 starts. DFT relaxed 25 structures: the lowest of those and some sites picked for their strain or bonding, and at other charges its own lowest. The perfect crystal was searched likewise, with 11 in DFT, some from forms that were found in another supercell.", "known_errors": "This kind of calculation missed its small check against measurements. In Si, r²SCAN binds neutral O 44% and neutral B 90% more strongly than measured, and neutral Au 53% more weakly, though measurements average over sites. A weaker check of sites, mostly against images of nitride alloys, passed with 9 of 10: in eight cases in GaN, AlN and diamond (four from one experiment) r²SCAN puts the solute on the observed side of the core, as its size alone would, and in GaN it picks the dislocation that gathers more Al, but not the one that gathers more Mg. Binding energies in other hosts, and the charge levels, are unchecked. In 15 repeats, a cell with 1.8 times the atoms changed r²SCAN's binding by 0.025 eV (3%) on average, and by up to 0.08 eV (20%) for a charged dopant in GaAs. In 5, a longer line changed it by 0.016 eV (1%) on average. In 29 random cases, two searches from different seeds, one twice as wide and neither with exchanges of atoms, gave main values within 0.05 eV in 25. For a vacancy and an interstitial in SiC they differed by 0.6 and 0.7 eV (19 and 66%). In 6 cases the energy at some charge differed by over 0.1 eV, so the other charges and the levels are less sure. On 67 bindings in 14 semiconductors, r²SCAN in VASP differed by 0.024 eV (2%) on average, and at most by 0.18 eV (43%), for Cu in InP. That leaves out five in which VASP ended in another spin state, and those in which it gave no value. In 58 tests of r²SCAN, PBEsol and RPBE on small cells, these settings gave forces within 0.5% of those at 600 eV with the default cores.", "charge": {"at_the_core": -1, "in_the_perfect_crystal": 0}, "binding_energy_eV": {"r²SCAN": 5.49, "HSE06": 5.31, "dielectric-dependent r²SCAN hybrid": 5.38}, "agreement": "All find attraction. They span 0.18 eV, or 3% of their mean size.", "by_charge": {"+2": {"r²SCAN at the core": "7 C at 1.87–2.25 Å, 0.0 μB", "r²SCAN in the perfect crystal": "7 C at 1.82–2.18 Å, 0.0 μB", "binding_eV": {"r²SCAN": 4.3, "HSE06": 4.25}}, "+1": {"r²SCAN at the core": "10 C at 1.97–2.45 Å, 1.0 μB, and metastable, as freeing carriers to a band gains 0.10 eV", "r²SCAN in the perfect crystal": "4 C at 1.86 Å, 1.0 μB"}, "0": {"r²SCAN at the core": "10 C at 1.99–2.45 Å, 0.0 μB", "r²SCAN in the perfect crystal": "4 C at 1.86 Å, 2.0 μB", "binding_eV": {"r²SCAN": 4.94, "HSE06": 4.81}}, "−1": {"r²SCAN at the core": "10 C at 2.00–2.47 Å, 1.0 μB", "r²SCAN in the perfect crystal": "4 C at 1.86 Å, 1.0 μB", "binding_eV": {"r²SCAN": 7.02, "HSE06": 6.95}}, "−2": {"r²SCAN at the core": "9 C at 2.02–2.43 Å, 0.0 μB", "r²SCAN in the perfect crystal": "6 C at 1.76–2.12 Å, 0.0 μB", "binding_eV": {"r²SCAN": 8.45, "HSE06": 8.41}}, "−3": {"r²SCAN at the core": "8 C at 2.03–2.13 Å, 1.0 μB, but not stable while the clean core is neutral, so the core itself may hold these carriers", "r²SCAN in the perfect crystal": "7 C at 1.75–2.15 Å, 1.0 μB, and metastable, as freeing carriers to a band gains 0.34 eV"}}, "charge_levels": {"about": "Transitions between the charges that count, in eV above the perfect crystal's valence edge, so with no shallow, hydrogen-like ones. HSE06 has only the charges that r²SCAN makes stable, or nearly so, in or near its gap, at the core or in the crystal. The core's are given only within the window in which the clean core stays neutral, as judged by the clean array's bands and by opening a bond to trap two carriers. Here it's narrowed by a deeper trap, which separate runs found by relaxing a guest's charged form without the guest.", "r²SCAN": {"crystal's_gap": 4.38, "in_the_perfect_crystal": {"+1/0": 0.77, "0/−1": 3.72, "−1/−2": 4.3}, "window": [0.07, 3.77], "at_the_core": {"0/−1": 1.64, "−1/−2": 2.87}, "binding_eV_with_the_Fermi_level_at_the_window's_ends": [4.24, 7.93]}, "HSE06": {"crystal's_gap": 5.29, "in_the_perfect_crystal": {"+2/+1": 0.41, "+1/0": 1.29, "0/−1": 4.28, "−1/−2": 4.8, "−2/−3": 5.28}, "window": [0.07, 4.58], "at_the_core": {"+2/0": 0.56, "0/−1": 2.14, "−1/−2": 3.34}, "binding_eV_with_the_Fermi_level_at_the_window's_ends": [4.25, 8.19]}}, "by_place": {"about": "r²SCAN's binding at each unlike place that it relaxed, with the charge 0 there and in the perfect crystal.", "columns": ["x from the core's middle (Å)", "y", "the clean site's volume (% over the crystal's)", "nearest atoms", "binding (eV)"], "rows": [[1.7, 0.2, -2.7, "10 C at 1.99–2.45 Å, with 0 μB, for 2 in the crystal", 4.94], [1.0, 0.2, 9.7, "5 C at 1.86–2.11 Å", 3.63], [-0.2, -1.4, 7.0, "5 C at 1.73–2.10 Å, with 0 μB, for 2 in the crystal", 3.41], [1.1, 0.2, 0.0, "5 C at 1.74–2.12 Å, with 0 μB, for 2 in the crystal", 3.35], [-0.2, -1.7, 8.4, "4 C at 1.86–1.93 Å", 3.27], [-0.6, 0.3, 9.2, "4 C at 1.86–2.15 Å", 3.16], [-0.2, -1.8, 7.0, "4 C at 1.86–1.94 Å", 3.12], [-0.2, 0.9, 4.5, "5 C at 1.77–2.07 Å, with 0 μB, for 2 in the crystal", 2.18], [-0.6, 2.2, -6.0, "7 C at 1.84–2.16 Å, with 0 μB, for 2 in the crystal", 1.87], [5.2, 6.4, 0.0, "4 C at 1.86 Å", 0.01, "between the dislocations"]]}, "structures_in_r²SCAN": {"about": "Of the main states. Atoms are given in Å from the guest, with z along the line, and at the core y normal to {111}. The crystal's nearest neighbours are 1.54 Å apart. A Löwdin charge depends on its basis, and suits only a comparison of the two places.", "clean_core": {"period_ang": 5.03, "in_5.03_ang_of_line": {"rings_of_3_4_5_or_7_atoms": {"5": 3}, "atoms_without_their_four_usual_neighbours": {}}, "shortest_and_longest_bonds_ang": {"C–C": [1.47, 1.71]}, "least_and_greatest_bond_angle_deg": [91, 125]}, "at_the_core": {"ang_from_the_core's_middle": 1.7, "side": "level with its middle", "clean_site's_Voronoi_volume_percent_over_the_crystal's": -2.7, "clean_site's_neighbours": {"C": 4}, "electron's_potential_energy_at_the_clean_site_over_the_far_atoms'_eV": 0.06, "nearest_atoms": "10 C at 2.00–2.47 Å", "ang_off_its_site": 0.8, "host_atoms_that_moved_over_0.3_bonds": 3, "Lowdin_charge_e": 1.02, "moment_added_to_the_cell_muB": 1.0, "guest's_Hirshfeld_moment_muB": 0.23, "charge_correction_eV": 0.2, "atoms": ["W 0.00 0.00 0.00", "C -0.62 -1.82 0.52", "C -0.42 -0.15 -1.99", "C 1.99 -0.05 -0.50", "C 0.71 0.76 1.78", "C -1.50 0.57 -1.32", "C -1.57 0.68 1.28", "C 0.48 2.13 -0.27", "C -0.55 0.29 2.15", "C 0.17 -2.21 -0.72", "C 1.77 -1.61 -0.61", "C -0.54 -1.66 -2.04"]}, "in_the_perfect_crystal": {"nearest_atoms": "4 C at 1.86 Å", "ang_off_its_site": 0.01, "host_atoms_that_moved_over_0.3_bonds": 0, "Lowdin_charge_e": 0.85, "moment_added_to_the_cell_muB": 2.0, "guest's_Hirshfeld_moment_muB": 1.3, "relaxation_volume_from_the_cell's_pressure_ang3": 15.5, "atoms": ["W 0.00 0.00 0.00", "C 0.89 -0.63 1.51", "C 0.89 -0.63 -1.51", "C -1.76 -0.63 0.00", "C 0.01 1.86 0.00", "C 0.02 -0.02 -2.58", "C 0.02 -0.02 2.58", "C -2.25 -0.02 -1.28", "C -0.74 2.13 -1.28", "C -2.25 -0.02 1.28", "C -0.74 2.13 1.28", "C 1.49 2.13 0.00", "C -1.51 -2.11 0.00", "C 2.25 -0.02 1.31", "C 2.25 -0.02 -1.31", "C 0.77 -2.11 -1.31", "C 0.77 -2.11 1.31"]}}, "run_times": ["r²SCAN relaxation of the host alone in the dipole's cell, with a search for lower electronic states, in our DFT code (576 atoms): 303 s on 8 vCPUs (AMD EPYC).", "a search of a defect's sites and shapes, with the learned potential PET-MAD, 2 runs (576 atoms): 322 to 536 s each on 16 vCPUs (Intel Xeon).", "r²SCAN relaxation of the defect in the dipole's cell, with a search for lower electronic states, in our DFT code, 25 runs (576 atoms): 18 to 93 s each on one H100.", "relaxations with a learned potential, and not DFT, 12 runs (576 atoms): 6 to 20 s each on one shared H100.", "r²SCAN relaxation of the host after the guest has left, in the dipole's cell, with a search for lower electronic states, in our DFT code, 11 runs (576 atoms): 15 to 51 s each on one H100.", "HSE06 single point of the defect in the dipole's cell, with a search for lower electronic states, in our DFT code, 5 runs (576 atoms): 26 to 30 s each on one H100.", "HSE06 single point of the host alone in the dipole's cell, with a search for lower electronic states, in our DFT code (576 atoms): 27 s on one H200.", "r²SCAN relaxation of carriers that the clean core traps, in the dipole's cell, with a search for lower electronic states, in our DFT code, 2 runs (576 atoms): 332 to 744 s each on 8 vCPUs (AMD EPYC).", "dielectric-dependent r²SCAN hybrid single point of the defect in the dipole's cell, with a search for lower electronic states, in our DFT code (576 atoms): 50 s on one H100.", "dielectric-dependent r²SCAN hybrid single point of the host alone in the dipole's cell, with a search for lower electronic states, in our DFT code (576 atoms): 30 s on one H200.", "r²SCAN relaxation of the host alone in the perfect supercell, with a search for lower electronic states, in our DFT code (576 atoms): 261 s on 8 vCPUs (AMD EPYC).", "r²SCAN relaxation of the defect in the perfect supercell, with a search for lower electronic states, in our DFT code, 11 runs (576 atoms): 18 to 75 s each on one H100.", "HSE06 single point of the defect in the perfect supercell, with a search for lower electronic states, in our DFT code, 6 runs (576 atoms): 24 to 47 s each on one H100.", "HSE06 single point of the host alone in the perfect supercell, with a search for lower electronic states, in our DFT code (576 atoms): 25 s on one H200.", "dielectric-dependent r²SCAN hybrid single point of the defect in the perfect supercell, with a search for lower electronic states, in our DFT code (576 atoms): 45 s on one H100.", "dielectric-dependent r²SCAN hybrid single point of the host alone in the perfect supercell, with a search for lower electronic states, in our DFT code (576 atoms): 42 s on one H200."]}